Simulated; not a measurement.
{"formula": "Y8PtSb3Te4", "space_group": "R-3m", "property": "orbital make-up of the electronic states", "method": {"name": "r²SCAN+rVV10, with Löwdin's projections of the states", "program": "our DFT code", "known_error": "In our tests on 61 crystals, our DFT code and VASP agreed within 0.05 eV on a centre and 1 point on a share nine times in ten, but another choice of orbitals often changes a share by 10 to 60% of itself, and typically moves a centre by 0.1 eV, or by 0.3 for an early metal's d and 0.7 for a metal's p."}, "notes": ["Our DFT code projects the states on free atoms' orbitals, made orthogonal by Löwdin's method, and our own script averages over energy, so counts and shares are approximate.", "A shell's centre is the mean energy of the middle 80% of its filled states, over all its element's atoms, and its marks are the means around their 10% and 90% points. Its count includes its share of the bonds, so a formally empty shell has one too.", "Energies are from the Fermi level, and states are counted down to −12 eV, or −17 for Y 4d, Sb 5s, Sb 5p, Te 5s and Te 5p. A shell may have gaps between its marks, so its centre is a mean and needn't be a level. Weight in a distant band can pull a mark far out, and the centre too.", "Densities of states are of both spins, and are converged to about 5%, except beside narrow peaks and in dips. Those at the Fermi level are averaged over about 0.1 eV, so beside a steep edge they take in its tail.", "The rest of the states lies in shells that aren't named, such as most elements' outer s, or in no orbital, as between the atoms. Most metals' empty p shells aren't projected on, so their neighbours' counts and shares take in part of that weight.", "The d shell of Y is wide enough to take in part of the neighbours' states, so its weight in the filled states and at the Fermi level can be too high.", "These states are calculated without spin–orbit coupling, which would split Pt 5d, Sb 5p and Te 5p."], "caution": "The crystal's structure or ground state is in some doubt; see the notes after the results.", "structure": {"cell": {"a": 8.663, "c": 21.413}, "sites": [["Y", "6c", 0, 0, 0.254], ["Y", "18h", 0.1562, 0.8438, 0.0753], ["Pt", "3a", 0, 0, 0], ["Sb", "9e", 0.5, 0, 0], ["Te", "3b", 0, 0, 0.5], ["Te", "9d", 0.5, 0, 0.5]], "relaxed_in": "r²SCAN+rVV10", "starting_structure": "a calculated one from the Alexandria database"}, "values": {"filled_shells": {"Y 4d": {"electrons_per_atom": 2.1, "centre_eV": -2.91, "lower_mark_eV": null, "upper_mark_eV": -0.3}, "Pt 5d": {"electrons_per_atom": 8.9, "centre_eV": -3.62, "lower_mark_eV": -4.0, "upper_mark_eV": -2.9}, "Sb 5s": {"electrons_per_atom": 1.5, "centre_eV": -9.76, "lower_mark_eV": -10.0, "upper_mark_eV": -9.0}, "Sb 5p": {"electrons_per_atom": 3.9, "centre_eV": -2.8, "lower_mark_eV": -4.4, "upper_mark_eV": -1.9}, "Te 5s": {"electrons_per_atom": 1.7, "centre_eV": -12.32, "lower_mark_eV": -12.7, "upper_mark_eV": -11.4}, "Te 5p": {"electrons_per_atom": 4.6, "centre_eV": -3.94, "lower_mark_eV": -5.1, "upper_mark_eV": -2.5}}, "states_at_the_fermi_level_per_eV_per_atom": 0.36, "mean_states_per_eV_per_atom_in_ranges_from_the_fermi_level": {"−1.5 to 0 eV": 0.21, "−0.3 to 0 eV": 0.53, "0 to 0.3 eV": 0.45, "0 to 1.5 eV": 0.49}, "shares_at_the_fermi_level_percent": {"Y 4d": 78, "Te 5p": 4, "Sb 5p": 4, "Pt 5d": 2, "the rest": 12}, "states_at_the_fermi_level_per_eV_per_atom_of_its_element": {"Y 4d": 0.56, "Pt 5d": 0.096, "Sb 5s": 0.003, "Sb 5p": 0.081, "Te 5s": 0.003, "Te 5p": 0.063}}, "ground_state": {"method": "r²SCAN+rVV10", "program": "our DFT code", "energy_above_hull_meV_per_atom": 37, "magnetic_order": "ferromagnetic", "kind_of_order_is_decided_in_this_method": false}, "notes_on_the_results": {"notes": ["Part of Y 4d lies far down, among the s bands, which pull its lower mark down to −7.7 eV, so that isn't given as a value.", "Within 1.5 eV of the Fermi level the density of states, per eV and atom and averaged over about 0.1 eV, is highest (0.89) at the upper end of that range. Unaveraged, it is under 0.002, as in a gap or a very light band, from about −1.28 to −0.93 eV.", "The remaining notes are on the crystal's structure and ground state.", "The magnetic order is undecided, since a rougher run with opposed spins, which are slight within the atomic spheres, ended near or below parallel spins and wasn't followed up. DFT often gives a metal weak moments that the real one lacks, so this one's may not be real.", "Spin–orbit coupling takes the ground state's density of states at the Fermi level from 0.36 to 0.48 per eV per atom."]}, "run_times": {"this_property": ["Our DFT code, r²SCAN+rVV10 single point with density of states (16 atoms, 5×5×5 k-mesh, 10×10×10 k-mesh for the density of states, spin-polarised): 2.6 min on 16 vCPUs (Intel Xeon)."]}}